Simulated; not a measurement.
{"formula": "V2Ru5P", "space_group": "Pbam", "property": "optical response and colour of a metal", "method": {"name": "r²SCAN", "program": "dft", "known_error": "In our tests on 21 metals, its reflectance near 633 nm missed the measured one by 4 percentage points in the median, but by 19 to 28 in copper, TiN and AuAl₂, and in an earlier test by 38 in VN."}, "notes": ["The spectrum is that of independent particles, without local fields or spin–orbit coupling. The free electrons' damping isn't calculated, but taken as 0.1 eV. The transitions between bands are smeared by 0.1 eV, and their lifetimes, which would smooth peaks and dips, are left out.", "A reflectance is a flat surface's at normal incidence, and the colour is that of its mirror reflection in daylight. They and ε are means over polarisations. The film is free-standing and has that mean ε, and the sunlight is AM1.5G. The sphere is far smaller than the wavelength, and a value for a range is a mean over photon energy.", "The lowest plasmon is taken as the first energy at which ε₁ rises through zero with an ε₂ under 2, or under 5 if that zero is sharp. The strongest peak of energy loss can lie far higher. Over 8 eV ε₁ often grazes zero, so the plasmon can be many eV wide, and another zero could have counted. Its energy hasn't been tested against measurement."], "values": {"unscreened_plasma_energy_of_free_electrons_eV": 2.53, "least_unscreened_plasma_energy_over_polarisations_eV": 2.29, "polarisation_of_plasmon_and_onset": "along c", "lowest_plasmon_eV": 18.33, "interband_onset_eV": null, "reflectance_percent": {"450 nm": 65, "550 nm": 63, "633 nm": 64, "650 nm": 64}, "permittivity_at_633_nm": {"ε1": 13, "ε2": 48}, "interband_ε2": {"0.5 eV": 31, "0.75 eV": 47, "1 eV": 44, "1.25 eV": 46, "1.5 eV": 55, "2 eV": 47, "3 eV": 34, "5 eV": 12}, "colour_CIELAB": {"L*": 84, "a*": 1, "b*": -1, "C*": 1}, "sunlight_absorbed_by_an_opaque_piece_percent": 36, "daylight_through_a_10_nm_film_percent": 8, "width_of_hyperbolic_range_eV": 0.0, "absorption_of_a_small_sphere_in_water_um2_per_um3": {"400 to 700 nm": 6.1, "700 to 1350 nm": 1.9}, "mean_interband_ε2_from_800_to_2500_nm": 45}, "structure": {"cell": {"a": 5.202, "b": 10.005, "c": 4.006}, "sites": [["V", "4g", 0.1429, 0.1415, 0], ["Ru", "2b", 0, 0, 0.5], ["Ru", "4g", 0.1692, 0.3941, 0], ["Ru", "4h", 0.1209, 0.7303, 0.5], ["P", "2d", 0, 0.5, 0.5]], "relaxed_in": "r²SCAN", "starting_structure": "a guess, made by putting other elements into another crystal's structure, and relaxing or resizing it with learned potentials"}, "ground_state": {"method": "r²SCAN", "program": "dft", "energy_above_hull_meV_per_atom": 0, "magnetic_order": "none"}, "notes_on_the_results": {"notes": ["The free electrons' plasma energy is 2.53 eV (2.3 along a, 2.4 along b and 2.9 along c). The plasmon is given for light polarised along c, where the crystal conducts best. That polarisation's ε₁ first rises through zero at 0.34 eV, but with an ε₂ of 41 that is too damped to count as a plasmon. The lowest zero that is sharp, or has little loss, is the plasmon at 18.33 eV.", "Up to 8 eV, the mean ε₂ of the transitions between bands has a local peak of 54 at 1.6 eV. For light polarised along c, the ε₂ of the transitions between bands is already over 1 at 0.3 eV, the lowest energy that is looked at, so no onset is given. A clear window, in which it stays under 1 just above the plasmon, is looked for only where the plasmon lies under 5 eV.", "At 633 nm, depending on the polarisation, it reflects 62% along a, 63% along b and 66% along c, a contrast of 4 points.", "The absorption of a small sphere of it in water has no strong, clear peak between 0.5 and 5 eV, but rises to 37 μm² per μm³ by 5 eV. The sphere's plasmon needs ε₁ near −3.5 and a small ε₂.", "From 2.47 eV to 2.85 eV, ε₁ is negative for one polarisation and positive for another. But to count as hyperbolic it has to be larger in size than ε₂ in both, and no such range is 0.05 eV wide. Within that stretch it comes nearest at 2.70 eV, where ε is −1.6 + 41i along a, 2.1 + 41i along b and −2.2 + 40i along c."]}, "run_times": {"this_property": ["r²SCAN single point with independent-particle optics (16 atoms, 288 k-points, 144-point k-mesh for the optics, 248 bands, k·p interpolation between the k-points): 4.6 min on 4 vCPUs (AMD EPYC)."]}}